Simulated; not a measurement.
{"formula": "C18H24F12N8NiP2", "space_group": "P-1", "property": "orbital make-up of the electronic states", "method": {"name": "r²SCAN+rVV10, with Löwdin's projections of the states", "program": "our DFT code", "known_error": "In our tests on 61 crystals, our DFT code and VASP agreed within 0.05 eV on a centre and 1 point on a share nine times in ten, but another choice of orbitals often changes a share by 10 to 60% of itself, and typically moves a centre by 0.1 eV, or by 0.3 for an early metal's d and 0.7 for a metal's p."}, "notes": ["Our DFT code projects the states on free atoms' orbitals, made orthogonal by Löwdin's method, and our own script averages over energy, so counts and shares are approximate.", "A shell's centre is the mean energy of the middle 80% of its filled states, over all its element's atoms, and its marks are the means around their 10% and 90% points. Its count includes its share of the bonds, so a formally empty shell has one too.", "Energies are from the valence-band top, and states are counted down to −12 eV. A shell may have gaps between its marks, so its centre is a mean and needn't be a level. Weight in a distant band can pull a mark far out, and the centre too.", "The shares of the highest filled and the lowest empty state are means over any states that are degenerate with them. Those within 0.3 eV can differ, since a flatter band nearby can outweigh that state.", "The rest of the states lies in shells that aren't named, such as most elements' outer s, or in no orbital, as between the atoms. Most metals' empty p shells aren't projected on, so their neighbours' counts and shares take in part of that weight.", "The remaining notes are on the crystal's structure and ground state.", "In a crystal of molecules, the gap in r²SCAN+rVV10 was typically 35 to 45% narrower than by G₀W₀ in our tests."], "caution": "Some of these results are doubtful; see the notes after them.", "values": {"filled_shells": {"Ni 3d": {"electrons_per_atom": 8.7, "centre_eV": -1.03, "lower_mark_eV": -4.0, "upper_mark_eV": 0.0}, "C 2p": {"electrons_per_atom": 2.8, "centre_eV": -5.77, "lower_mark_eV": -9.9, "upper_mark_eV": -1.7}, "P 3p": {"electrons_per_atom": 0.8, "centre_eV": -8.72, "lower_mark_eV": -8.8, "upper_mark_eV": -8.4}, "N 2p": {"electrons_per_atom": 3.0, "centre_eV": -6.37, "lower_mark_eV": -10.9, "upper_mark_eV": -2.3}, "H 1s": {"electrons_per_atom": 0.6, "centre_eV": -6.54, "lower_mark_eV": -10.1, "upper_mark_eV": -4.0}, "F 2p": {"electrons_per_atom": 5.6, "centre_eV": -5.6, "lower_mark_eV": -8.9, "upper_mark_eV": -3.6}}, "shares_within_0.3_eV_of_the_valence_band_top_percent": {"Ni 3d": 73, "C 2p": 16, "N 2p": 6, "H 1s": 1, "the rest": 5}, "shares_within_0.3_eV_of_the_conduction_band_bottom_percent": {"C 2p": 49, "N 2p": 27, "H 1s": 7, "the rest": 17}, "shares_of_the_highest_filled_state_percent": {"Ni 3d": 85, "C 2p": 5, "N 2p": 1, "the rest": 9}, "shares_of_the_lowest_empty_state_percent": {"C 2p": 49, "N 2p": 27, "H 1s": 7, "the rest": 17}}, "structure": {"cell": {"a": 7.268, "b": 9.594, "c": 10.324, "alpha": 64.58, "beta": 69.71, "gamma": 75.93}, "sites": [["Ni", "1a", 0, 0, 0], ["C", "2i", 0.0567, 0.8148, 0.1539], ["C", "2i", 0.0582, 0.9541, 0.3049], ["C", "2i", 0.0927, 0.6011, 0.0653], ["C", "2i", 0.1223, 0.6644, 0.3757], ["C", "2i", 0.1338, 0.5701, 0.3055], ["C", "2i", 0.1772, 0.0859, 0.0332], ["C", "2i", 0.3198, 0.1381, 0.1685], ["C", "2i", 0.3782, 0.2374, 0.7789], ["C", "2i", 0.4078, 0.214, 0.0219], ["P", "2i", 0.4003, 0.7307, 0.6385], ["N", "2i", 0.0754, 0.8127, 0.2811], ["N", "2i", 0.0945, 0.6636, 0.1706], ["N", "2i", 0.1803, 0.0607, 0.1723], ["N", "2i", 0.3198, 0.18, 0.9412], ["H", "2i", 0.0454, 0.4484, 0.8984], ["H", "2i", 0.0951, 0.9951, 0.6752], ["H", "2i", 0.1132, 0.9272, 0.3994], ["H", "2i", 0.1107, 0.6925, 0.9552], ["H", "2i", 0.1489, 0.6407, 0.4799], ["H", "2i", 0.1742, 0.447, 0.3364], ["H", "2i", 0.2152, 0.5098, 0.0617], ["H", "2i", 0.3008, 0.3517, 0.7313], ["H", "2i", 0.349, 0.1553, 0.7434], ["H", "2i", 0.3457, 0.1304, 0.2679], ["H", "2i", 0.4648, 0.7511, 0.2616], ["H", "2i", 0.4748, 0.7127, 0.032], ["F", "2i", 0.1695, 0.7, 0.6934], ["F", "2i", 0.3439, 0.839, 0.7348], ["F", "2i", 0.3572, 0.8816, 0.4961], ["F", "2i", 0.3715, 0.2358, 0.4173], ["F", "2i", 0.4406, 0.5814, 0.7825], ["F", "2i", 0.4548, 0.6226, 0.5445]], "relaxed_in": "r²SCAN+rVV10", "starting_structure": "a measured one from the Crystallography Open Database"}, "ground_state": {"method": "r²SCAN+rVV10", "program": "our DFT code", "energy_above_hull_meV_per_atom": 205, "magnetic_order": "none"}, "notes_on_the_results": {"notes": ["What a shell has below the lowest energy that is counted, as in the 2s bands of N, O and F, is left out, so its count can be short. That limit may run through a band here, so the marks and centres of N 2p and H 1s may depend on it.", "The remaining notes are on the crystal's structure and ground state.", "Its volume ends 6% smaller than in the measured structure from which it began. The calculation leaves out thermal and zero-point expansion."]}, "run_times": {"this_property": ["Our DFT code, r²SCAN+rVV10 single point with density of states (65 atoms, 36 k-points, 392-point k-mesh for the density of states): 4.5 min on 16 vCPUs (Intel Xeon)."]}}